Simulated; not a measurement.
{"what": "Modifying a surface, as before an etch: added F, on bare HfN(100)", "coverage": "12 F atoms in the cell, which is 14.7 per nm², or 3/2 for each (1×1) cell of the unreconstructed face", "series": "The coverage changes, through 1, 2, 4, 6, 8, 12, 16 and 24 in the cell.", "method": "Plane-wave PAW DFT in our DFT code, with a smooth cutoff centred on 570 eV, a shifted 4×4 mesh, a dipole correction, and Gaussian smearing of 0.2 eV, extrapolated to zero. Slabs and gases were relaxed in r²SCAN+rVV10. RPBE and rev-vdW-DF2 are single points on the r²SCAN+rVV10 structures and lattice, and of those only rev-vdW-DF2 has dispersion. The cell keeps the untreated lattice, so a modified layer can be strained. Energies have no zero-point, thermal or spin–orbit terms, and none is a barrier. Each slab's energy had a search for lower electronic states, spin-polarised ones included. Each gas is the lowest of a few shapes, in each functional's own lowest spin, which needn't be the measured ground state.", "starting_surface": "Hf₃₂N₃₂, over 81.5 Å². The slab was cut from the bulk crystal, with 4 atomic layers. The lowest 2 are held at the bulk's places.", "search": "Basin hopping with short anneals, on the learned potentials PET-MAD-XS and PET-MAD-S (1.6), which have no spin, tried 14,665 structures, with the added atoms on the surface, in its bonds and beneath it. From the lowest, 200 more were tried on another learned potential. The lowest structures on like materials and with other added elements were also tried here, first on a learned potential. The surface's own atoms could move, but none was added or lost. A structure didn't count if a molecule had come off, if two like added atoms had bonded, if one lay among the held atoms, or if it stood over 6 Å above the starting top. DFT calculated 19 of them and relaxed 3, with PET-MAD-S choosing the optimiser's steps. DFT ranked them without spin, apart from the few that had a search for lower states, and then tried 17 of the others again with spin. The lowest in this cell needn't be the real surface's form, nor one that it can reach.", "known_errors": "This surface's values haven't been checked against measurements. On elemental metals, r²SCAN+rVV10 overbound 14 measured adatoms by a mean 12% of their bonds (0.41 eV), and RPBE erred by 5%. Against nine measured enthalpies of reactions among main-group gases, the bare electronic energies were off by a mean 2% (0.16 eV) in r²SCAN+rVV10, 8% in RPBE, 5% in rev-vdW-DF2 and 2% in HSE06. Against four of tungsten's fluorides, which also lack spin–orbit coupling, r²SCAN+rVV10 overbound by a mean 7% (0.9 eV). Removal energies haven't been checked against measurements, and aren't etch rates. They can jump by several eV between coverages, with how well the hole heals. Of about 1,600 whose remaining atoms another calculation also reached, a fifth were over 10% lower with the rest in its lowest known form. RPBE's removal energies can be far below the others'. In one test each on Si, TiN and HfO₂, relaxing the slabs in RPBE at its own volume raised them by 1, 5 and 19% (up to 0.65 eV), which closed under a fifth of that difference. A second search, twice as hard and from another seed, ended over 0.05 eV a cell above or below the first in 3 of 78 plain overlayers, and in 33 of 76 rebuilt layers. Those 33 differed by a median 3% of the mean reaction energy (0.04 eV), and four by over 10%. On the same structures and one k-point, VASP differed from our DFT code by a mean 0.7% in both 173 reaction energies (0.01 eV) and 100 removal energies (0.03 eV). Lower structures can still have been missed. A rebuilt layer's shift of levels depends on the structure that its search ended in, which all the methods share. In 76 such layers a second search moved it by a mean 22% (0.24 eV) in r²SCAN+rVV10, and by up to 2 eV, with a change of sign. It moved 78 plain overlayers' shifts by a mean 4%, and seven of those by 0.05 to 0.5 eV.", "doubts": ["Some of these results are doubtful; see the notes after them."], "lowest_structure_in_r²SCAN+rVV10": "Back bonds broken in the cell: 9. Added atoms that lie beneath a neighbour: 1. Atoms other than H, N, O, S and halogens that lie over 1.2 Å from the starting places that they best match: 2 Hf (up to 3.0 Å; 1 lifted by over 1.5 Å, and at most 2.5).", "reaction_energies_eV (negative is downhill)": [{"reaction": "1/2 F₂(g) → F(surface)", "mean_from_the_starting_surface": {"r²SCAN+rVV10": -5.05, "RPBE": -4.39, "rev-vdW-DF2": -4.64}, "methods_on_its_sign": "they agree", "mean_from_8_to_12_in_the_cell": {"r²SCAN+rVV10": -4.59, "RPBE": -3.8, "rev-vdW-DF2": -4.15}}, {"reaction": "F(g) → F(surface)", "mean_from_the_starting_surface": {"r²SCAN+rVV10": -5.92, "RPBE": -5.37, "rev-vdW-DF2": -5.82}, "methods_on_its_sign": "they agree"}, {"reaction": "HF(g) → F(surface) + 1/2 H₂(g)", "mean_from_the_starting_surface": {"r²SCAN+rVV10": -2.24, "RPBE": -1.69, "rev-vdW-DF2": -1.93}, "methods_on_its_sign": "they agree"}], "taking_off_an_atom": {"about": "The energy to take one atom of the surface into the gas, alone or with ligands from within 5 Å. PET-MAD-S ranked up to 12 unlike atoms that have enough within that reach, mostly with only their own and the nearest others, and DFT relaxed what the easiest of those left behind. That had no further search, so each value is an upper bound on its reaction's energy in this cell. A lone atom was taken from a modified site. Bonds and moves are net changes, since a like atom can drop into the hole. Only these products were tried.", "from_this_surface": [{"leaves_as": "HfF(g)", "its_unpaired_electrons_in_r²SCAN+rVV10": 1, "energy_eV": {"r²SCAN+rVV10": 7.77, "RPBE": 6.24, "rev-vdW-DF2": 7.51}, "methods_on_the_sign": "they agree", "bonds_cut": {"Hf–N": 1, "Hf–F": 5}, "net_bonds_gained_by_the_rest": {"Hf–F": 6, "Hf–N": -2}, "its_ligands": "It had 1 of its 1 ligand already.", "atoms_tried": 8, "largest_move_of_the_rest_Å": 1.42, "doubts": ["Some of these results are doubtful; see the notes after them."], "notes_on_the_results": {"doubts": ["It's magnetic in r²SCAN+rVV10 (0.9 μB over all atoms) but hardly or not at all in RPBE, so that may be r²SCAN's known excess of magnetism."]}}, {"leaves_as": "HfF₄(g)", "its_unpaired_electrons_in_r²SCAN+rVV10": 0, "energy_eV": {"r²SCAN+rVV10": 3.74, "RPBE": 0.53, "rev-vdW-DF2": 2.75}, "methods_on_the_sign": "they agree", "bonds_cut": {"Hf–N": 1, "Hf–F": 9}, "net_bonds_gained_by_the_rest": {"Hf–F": -1}, "its_ligands": "It had 4 of its 4 ligands, but by the net change it left 2 of those behind, and took 2 from other atoms.", "atoms_tried": 8, "largest_move_of_the_rest_Å": 1.71, "doubts": ["Some of these results are doubtful; see the notes after them."], "notes_on_the_results": {"doubts": ["It's magnetic in r²SCAN+rVV10 (1.4 μB over all atoms) but hardly or not at all in RPBE, so that may be r²SCAN's known excess of magnetism."]}}, {"leaves_as": "NF₃(g)", "its_unpaired_electrons_in_r²SCAN+rVV10": 0, "energy_eV": {"r²SCAN+rVV10": 15.05, "RPBE": 12.15, "rev-vdW-DF2": 13.25}, "methods_on_the_sign": "they agree", "bonds_cut": {"Hf–F": 6, "Hf–N": 4}, "net_bonds_gained_by_the_rest": {"Hf–F": 1, "Hf–N": 5}, "its_ligands": "It had none of its 3 ligands, and took 3 from other atoms.", "atoms_tried": 8, "largest_move_of_the_rest_Å": 2.73, "doubts": ["Some of these results are doubtful; see the notes after them."], "notes_on_the_results": {"doubts": ["It's magnetic in r²SCAN+rVV10 (1.1 μB over all atoms) but hardly or not at all in RPBE, so that may be r²SCAN's known excess of magnetism."]}}], "from_the_starting_surface": [{"leaves_as": "Hf(g)", "its_unpaired_electrons_in_r²SCAN+rVV10": 2, "energy_eV": {"r²SCAN+rVV10": 8.68, "RPBE": 7.59, "rev-vdW-DF2": 8.72}, "methods_on_the_sign": "they agree", "bonds_cut": {"Hf–N": 5}, "atoms_tried": 1, "largest_move_of_the_rest_Å": 0.16}]}, "the_modified_layer": {"about": "All in r²SCAN+rVV10, as means over each group. For the surface's own atoms, two numbers are the values before and after the modification. Bonds are judged by distance. A back bond joins two of the starting surface's atoms, other than H and terminal groups, and counts as broken once it's 25% longer or another atom has gone into it. ICOHP (more negative for a stronger covalent bond, and not a bond energy) and the bond order ICOBI come from our DFT code's own, still provisional projection, and compare only between bonds of the same elements. Bader's charges are left out where their basins are in doubt. Löwdin's depend on the projection, and show only trends.", "added_atoms": [{"atoms": "8 F, bonded to 2 Hf", "height_over_those_Å": 1.05, "Bader_charge_e": -0.74, "Löwdin_charge_e": -0.41, "F–Hf": {"length_Å": 2.096, "range_Å": [2.03, 2.25], "ICOHP_eV": -4.21, "ICOBI": 0.44}}, {"atoms": "3 F, bonded to 1 Hf", "height_over_those_Å": 1.76, "Bader_charge_e": -0.67, "Löwdin_charge_e": -0.39, "F–Hf": {"length_Å": 1.885, "ICOHP_eV": -7.57, "ICOBI": 0.91}}, {"atoms": "1 F, bonded to 2 Hf, with at least one of those over 0.6 Å above it", "height_over_those_Å": -0.39, "Bader_charge_e": -0.78, "Löwdin_charge_e": -0.43, "F–Hf": {"length_Å": 2.115, "ICOHP_eV": -3.88, "ICOBI": 0.4}}], "lowest_and_highest_added_atom_over_the_starting_top_Å": [1.36, 4.21], "mean_distance_to_the_nearest_like_added_atom_Å": {"F": 2.58}, "the_surface's_atoms": [{"atoms": "3 Hf, bonded to 1 F of the added atoms", "rise_Å": 0.21, "Bader_charge_e": [2.04, 2.47], "change_of_Löwdin_charge_e": 0.39, "back_bonds_an_atom": {"before": 5.0, "kept": 5.0}, "kept_back_bonds": {"to": "N", "length_Å": [2.238, 2.248], "ICOHP_eV": [-4.08, -4.13], "ICOBI": [0.585, 0.57]}}, {"atoms": "1 Hf, bonded to 2 F of the added atoms", "rise_Å": 0.43, "Bader_charge_e": [2.04, 2.57], "change_of_Löwdin_charge_e": 0.53, "back_bonds_an_atom": {"before": 5.0, "kept": 5.0}, "kept_back_bonds": {"to": "N", "length_Å": [2.239, 2.334], "ICOHP_eV": [-4.08, -3.42], "ICOBI": [0.585, 0.473]}}, {"atoms": "2 Hf, bonded to 3 F of the added atoms", "rise_Å": 0.7, "Bader_charge_e": [2.04, 2.62], "change_of_Löwdin_charge_e": 0.59, "back_bonds_an_atom": {"before": 5.0, "kept": 4.0, "broken": 1.0}, "kept_back_bonds": {"to": "N", "length_Å": [2.263, 2.329], "ICOHP_eV": [-3.99, -3.61], "ICOBI": [0.563, 0.505]}}, {"atoms": "1 Hf, bonded to 4 F of the added atoms", "rise_Å": 1.28, "Bader_charge_e": [2.04, 2.72], "change_of_Löwdin_charge_e": 0.75, "back_bonds_an_atom": {"before": 5.0, "kept": 2.0, "broken": 3.0}, "kept_back_bonds": {"to": "N", "length_Å": [2.264, 2.119], "ICOHP_eV": [-3.98, -5.48], "ICOBI": [0.562, 0.766]}}, {"atoms": "1 lifted Hf, bonded to 6 F of the added atoms", "rise_Å": 2.54, "Bader_charge_e": [2.04, 2.84], "change_of_Löwdin_charge_e": 0.91, "back_bonds_an_atom": {"before": 5.0, "kept": 1.0, "broken": 4.0}, "kept_back_bonds": {"to": "N", "length_Å": [2.263, 2.543], "ICOHP_eV": [-3.99, -2.15], "ICOBI": [0.563, 0.311]}}], "broken_back_bonds_in_the_cell": 9, "the_cell's_net_and_summed_absolute_moments_μB": {"after": [1.43, 1.4], "note": "1.3 of that last sum lies on the held atoms at the slab's back, and not in the modified layer."}}, "levels_eV": {"work_function_before_and_after": {"r²SCAN+rVV10": [2.45, 5.76], "RPBE": [2.22, 5.53], "rev-vdW-DF2": [2.84, 5.92]}, "its_change": {"r²SCAN+rVV10": 3.31, "RPBE": 3.31, "rev-vdW-DF2": 3.09}}, "other_structures": {"others_that_r²SCAN+rVV10_relaxed_to_within_0.01_to_0.2_eV_a_cell": 0}, "structure": {"about": "Relaxed in r²SCAN+rVV10, in Cartesian Å, and without its 32 deepest atoms.", "cell": [[9.03, 0.0, 0.0], [0.0, 9.03, 0.0], [0.0, 0.0, 26.0]], "added": ["F 7.38 0.32 13.06", "F 0.04 7.73 11.63", "F 5.34 0.06 11.19", "F 8.23 4.68 11.01", "F 4.45 4.51 10.91", "F 6.79 7.06 10.87", "F 7.11 1.96 10.85", "F 1.33 3.14 10.72", "F 3.20 7.78 10.71", "F 3.16 1.29 10.65", "F 1.59 5.83 10.60", "F 0.14 0.47 10.20"], "others": ["Hf 7.40 8.99 11.23", "Hf 1.28 7.74 9.96", "Hf 0.28 4.57 9.44", "Hf 4.37 8.96 9.34", "Hf 2.13 2.18 9.11", "Hf 4.41 4.58 9.03", "Hf 6.82 2.35 8.83", "Hf 6.78 6.71 8.82", "N 6.60 9.02 8.81", "N 8.99 6.67 8.73", "N 4.57 2.26 8.69", "N 6.67 4.52 8.68", "N 4.67 6.76 8.68", "N 2.31 0.02 8.63", "N 2.36 4.26 8.61", "N 8.98 2.58 8.61", "Hf 6.79 9.03 6.65", "N 6.77 2.25 6.61", "Hf 0.06 6.78 6.61", "N 6.80 6.78 6.61", "Hf 2.23 9.00 6.60", "Hf 4.47 6.80 6.59", "Hf 2.25 4.52 6.58", "Hf 0.02 2.26 6.58", "N 2.25 2.22 6.58", "Hf 4.49 2.23 6.57", "N 4.51 9.02 6.56", "N 4.51 4.52 6.55", "Hf 6.78 4.53 6.51", "N 0.02 4.55 6.48", "N 9.02 9.03 6.48", "N 2.26 6.76 6.47"]}, "notes_on_the_results": {"doubts": ["It's magnetic in r²SCAN+rVV10 (1.4 μB over all atoms) but hardly or not at all in RPBE, so that may be r²SCAN's known excess of magnetism."]}, "run_times": ["r²SCAN+rVV10 relaxation of the starting surface in our DFT code, with other functionals' single points (64 atoms): 7,246 s on 16 vCPUs (Intel Xeon).", "r²SCAN+rVV10 relaxations of a gas in our DFT code, with other functionals' single points, 8 runs (1 to 5 atoms): 29 to 2,175 s each on 8 vCPUs (AMD EPYC, AMD EPYC 9755, Intel Xeon).", "relaxations with the treatment undone, on the learned potential PET-MAD-S (1.6): 21 s on 32 vCPUs (AMD EPYC 9755).", "r²SCAN+rVV10 relaxations of the surfaces that products leave behind, in our DFT code, with other functionals' single points, 2 runs (63 to 74 atoms): 1,274 to 9,030 s each on 32 vCPUs (AMD EPYC, AMD EPYC 9755).", "basin hopping on the learned potentials PET-MAD-XS and PET-MAD-S (1.6), 2 runs (76 atoms): 1,758 to 1,904 s each on 16 vCPUs (AMD EPYC, Intel Xeon).", "random changes to structures, with no calculation: 8 s on 4 vCPUs (Intel Xeon).", "relaxations with a learned potential, and not DFT, 4 runs (76 atoms): 1 to 10 s each on one shared H100.", "r²SCAN+rVV10 relaxations of a coverage's candidates in our DFT code, with other functionals' single points, 2 runs (76 atoms): 4,194 to 4,356 s each on 32 vCPUs (AMD EPYC).", "a look for atoms to remove, on the learned potential PET-MAD-S (1.6): 54 s on 32 vCPUs (AMD EPYC 9755)."]}